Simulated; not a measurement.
{"formula": "K2ZrTeO6", "space_group": "Fm-3m", "property": "band gap", "method": {"name": "HSE06, without phonons or spin–orbit coupling, but for the values that name the coupling", "program": "dft", "known_error": "In our tests on crystals other than halides to which it gave 4 to 6 eV, HSE06 missed 14 measured band gaps by 0.4 eV on average, nearly always too narrow, and 28 edges of absorption by as much, either way."}, "notes": ["The change that spin–orbit coupling makes to the gap is from HSE06 made self-consistent with it."], "structure": {"cell": {"a": 8.041}, "sites": [["K", "8c", 0.25, 0.25, 0.25], ["Zr", "4a", 0, 0, 0], ["Te", "4b", 0.5, 0.5, 0.5], ["O", "24e", 0.2603, 0, 0]], "relaxed_in": "r²SCAN", "starting_structure": "a calculated one from the Open Quantum Materials Database"}, "values": {"band_gap_eV": 4.15, "gap_type": "indirect", "valence_top_at": "Γ", "conduction_bottom_at": "X", "least_direct_gap_eV": 4.19, "least_direct_gap_at": "X", "band_gap_with_spin_orbit_eV": 4.16, "least_direct_gap_with_spin_orbit_eV": 4.2}, "ground_state": {"method": "r²SCAN", "program": "dft", "energy_above_hull_meV_per_atom": 0, "band_gap_eV": 3.06, "band_gap_with_spin_orbit_eV": 3.06, "magnetic_order": "none"}, "run_times": {"this_property": ["HSE06 single point (10 atoms, 4×4×4 k-mesh): 13 s on 16 vCPUs (Intel Xeon).", "HSE06 single point with band energies (10 atoms, 3×3×3 k-mesh, bands at 1 k-point): 7 s on 16 vCPUs (Intel Xeon).", "HSE06+SOC single point with band energies (10 atoms, 3×3×3 k-mesh, bands at 1 k-point): 25 s on 16 vCPUs (Intel Xeon).", "Together these used 12 vCPU-minutes."]}}